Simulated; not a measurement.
{"formula": "CePuBr6", "space_group": "C2/m", "property": "magnetic ground state among collinear orders", "method": {"name": "r²SCAN+rVV10", "program": "dft", "known_error": "On compounds of Ce, Yb and the actinides in our tests, it told rightly whether a magnet has a net moment or is an antiferromagnet in 29 of 41, and gave moments to 30 of 43 that have no magnetic order."}, "notes": ["The moments are spins alone, and a site's is that within a sphere whose radius is about 0.4 of its atom's shortest bond.", "The values with spin–orbit coupling rest on a further run, with no atom moved and the spins started along c. All the others leave it out. A small change in Ce's spin doesn't show that the coupling matters little.", "r²SCAN leaves the 4f electron of trivalent Ce at the Fermi level, which can make an insulator a metal. A partly filled 4f shell has several states in r²SCAN, and a calculation can end in one that is up to 0.1 eV per atom above the lowest.", "A partly filled 5f shell has several states in r²SCAN, and a calculation can end in one that is up to 0.1 eV per atom above the lowest, with another gap and another ranking of the magnetic orders.", "The moments on plutonium are the spins alone, without the orbital moment, which opposes the spin and is usually as large or larger. The real moments on plutonium, and their order, may be quite different, or they may vanish. With five 5f electrons plutonium's real moment is about 1 μB at most, and with six it is zero, so a larger spin here doesn't mean a larger real moment.", "r²SCAN puts the filled 5f levels of plutonium too high and the empty ones too low, so the real gap may be much wider than r²SCAN's, as it was by 1.5 to 2 eV in our tests of three dioxides.", "The moment on Ce is the spin alone, without the orbital moment, which opposes the spin and is usually larger."], "caution": "Some of these results are doubtful; see the notes after them.", "values": {"magnetic_order": "ferromagnetic", "kind_of_order_is_decided_in_this_method": false, "net_moment_μB_per_formula_unit": 6.0, "magnetisation_T": 0.24, "site_moments_μB": {"Ce": 1.02, "Pu": 4.8}, "with_spin_orbit": {"sizes_of_spin_moments_μB": {"Ce": 1.01, "Pu": 4.63}, "net_spin_moment_μB_per_formula_unit": 5.85}, "without_it_on_the_same_k_points": {"sizes_of_spin_moments_μB": {"Ce": 1.01, "Pu": 4.79}, "net_spin_moment_μB_per_formula_unit": 6.0}, "list_of_orders": [{"order": "spins opposed in all of the Pu–Pu pairs at 6.85 Å, none at 7.19 Å and all of the Ce–Ce pairs at 6.85 Å", "energy_meV_per_magnetic_atom": -12.8}, {"order": "spins opposed in half of the Pu–Pu pairs at 6.85 Å, all at 7.19 Å and half of the Ce–Ce pairs at 6.85 Å", "energy_meV_per_magnetic_atom": -11.7}, {"order": "spins opposed in none of the Pu–Pu pairs at 6.85 Å, half at 7.19 Å and half of the Ce–Ce pairs at 6.85 Å", "energy_meV_per_magnetic_atom": -11.3}, {"order": "parallel spins", "energy_meV_per_magnetic_atom": 0}, {"order": "Ce opposed to Pu", "energy_meV_per_magnetic_atom": 26}]}, "structure": {"cell": {"a": 7.186, "b": 11.661, "c": 7.188, "beta": 106.59}, "sites": [["Ce", "2a", 0, 0, 0], ["Pu", "2d", 0, 0.5, 0.5], ["Br", "4i", 0.2483, 0, 0.7459], ["Br", "8j", 0.2559, 0.1666, 0.2522]], "relaxed_in": "r²SCAN+rVV10", "starting_structure": "a calculated one from the Alexandria database"}, "ground_state": {"method": "r²SCAN+rVV10", "program": "dft", "energy_above_hull_meV_per_atom": 81}, "notes_on_the_results": {"notes": ["By their coarse meshes of k-points, the list's energies can be several meV off.", "The magnetic order is undecided, since the lowest states are too close to rank with confidence. One of them has opposed spins and no net moment, and the values are for another.", "This is the lowest state found from 17 collinear starts. The list's distances and energies, per Ce or Pu atom, are from rougher runs with fewer k-points, on the structure relaxed from parallel spins. With the two compared states relaxed and with the full k-points, the best other state lies 0.1 meV per Ce or Pu atom higher. The list leaves out further states, from −11.3 up.", "The rougher runs and the final ones disagree by far more than their k-points explain, so they probably reached different fillings of the orbitals. So the differences from parallel spins in the list aren't couplings of the spins, and the order is in doubt."]}}